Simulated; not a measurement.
{"material": "amorphous SiO₂/largely crystalline HfO₂ with an oxide layer of 75% Ge and 25% Dy", "family": "dipole layers between amorphous silica and largely crystalline hafnia", "design": {"dopant": "Dy", "codopant": "Ge", "share": 75}, "added_cations_1e14_per_cm2": {"Dy": 1.81, "Ge": 5.44}, "method": "Learned potentials made this structure. NEP89 quenched the two films, and PET-MAD relaxed them, and then, with every mass set to 25 u, melted the middle of the stack at 5000 K, held it at 3200 K for 4.5 ps, cooled it to 1400 K in 9 ps and then to 100 K, and relaxed it. r²SCAN in our DFT code at 500 eV (PAW, Γ point, dipole correction) then relaxed it for up to 12 steps, towards 0.12 eV/Å. Atoms tagged 0 stayed where the potentials put them, and those tagged 2 moved as one body. The undoped stacks' and crystalline oxides' values were calculated beforehand in our DFT code, with the same PAW files. A threshold shift is the vacuum step of a blank, which is the same stack with a layer of HfO₂, less this stack's. The learned potential is poor for open 4f shells, so it melted Y in place of Dy, and only the DFT relaxation tells the two apart. There Dy is trivalent, with its 4f electrons held in the core, so their levels are left out of the gap.", "check_against_measurements": "This method missed its check: for six elements, differences between mean shifts were 0.32 V off, where 0.25 was allowed and predicting no change gives 0.44. That supports a large change's direction, and not its size. The other quantities are unchecked. Measured with Dy alone, in other stacks: about −0.25 V from a 1 nm cap, of which an unknown share reached the interface (Van Elshocht et al., Journal of Vacuum Science and Technology B 27, 209, 2009). No measured shift was compared for Ge.", "limits": "There is no silicon channel, gate metal or fixed charge, and the layer was put at the interface by hand. The potentials have no explicit long-range electrostatics. PET-MAD's energies favour large dipoles more than r²SCAN's do, so it probably exaggerates differences between layers. The slab's free faces can set its gap. The melt's height is fixed by an assumed volume for each oxide, which the added thickness mostly repeats.", "note": "This is one small glass. Its step scatters from glass to glass by 0.6 to 1.2 V, depending on the layer, so only the mean of many is a prediction. A state's shares are as our DFT code divides it among the atoms, and another division would give other shares.", "caution": "Some of these results are doubtful; see the notes after them.", "zero_of_the_shifts": "The blank only adds HfO₂ to HfO₂, which should shift nothing, yet its vacuum step lies 0.26 ± 0.05 V from that of the stack with no layer, for an unknown cause. So the zero of these shifts is unsure by about that much, and those from the blank were mostly more negative than the measured ones. This layer's mean shift is negative from the blank and positive from the stack with no layer, so the calculation doesn't show which way it moves a threshold.", "threshold_shift_of_all_cells_V": {"mean": -0.14, "standard_error": 0.072, "cells": 127, "mean_from_the_stack_with_no_layer": 0.128}, "r2SCAN": {"vacuum_step_hafnia_less_silica_eV": -0.603, "slab_gap_eV": 3.566, "highest_filled_state_shares": {"O": 0.94, "Si": 0.0, "Hf": 0.06, "Ge": 0.0, "Dy": 0.0}, "lowest_empty_state_shares": {"O": 0.56, "Si": 0.03, "Hf": 0.12, "Ge": 0.28, "Dy": 0.01}, "threshold_shift_V": -0.452, "largest_force_left_eV_per_angstrom": 0.097, "dopants": {"Dy": {"effective_coordination_number": 5.74, "oxygen_bond_angstrom": 2.281, "share_of_its_oxygens_on_Si": 0.15, "share_of_its_oxygens_on_Hf": 0.92}, "Ge": {"effective_coordination_number": 4.08, "oxygen_bond_angstrom": 1.767, "share_of_its_oxygens_on_Si": 0.3, "share_of_its_oxygens_on_Hf": 0.5}}, "Si_O_Si_bridges": 42, "oxygens_on_one_Si": 11, "O_O_bonds": 0}, "structure_from_the_learned_potentials": {"cell_angstrom": [10.5, 10.5, 29.0], "elements": "O Si O O O Si Si Si Si O O Si O O Si O O Si O O O Si O O O O O Si Si Si O O O O O Si O Si O Si O O O Si Si O O O Si Si O O Si O Si O O O O O O Si O O Si O O O O O O Si Hf O O Hf O Hf O Hf O O Hf O Hf O O O O O Hf Hf Hf O O Hf O O O Hf O Hf O Hf O O O O Hf Hf Hf Hf O Hf O O O Hf O O O O O Hf O Hf O O O O Hf O O O O Hf O O O O O Hf O O O Ge O O O Ge Dy O O O O O Dy O O O Ge Ge O O Ge O Ge", "tags": "00010110100001111010110111100011010001011100000110011110100001100101011122221121112222111111222122112222111122111222211221212211111221112122221111111111111111111111111", "positions_angstrom": [[9.705, 2.914, 5.229], [5.353, 4.503, 6.64], [2.316, 9.972, 5.754], [3.514, 3.262, 11.593], [0.91, 6.389, 7.57], [8.79, 8.135, 11.874], [8.059, 0.887, 14.27], [0.956, 6.766, 5.97], [0.919, 6.698, 11.608], [6.154, 0.969, 7.835], [7.594, 1.298, 5.667], [10.492, 2.656, 8.379], [0.578, 3.699, 7.284], [6.533, 8.608, 9.513], [3.87, 3.439, 9.98], [1.425, 6.946, 10.076], [1.996, 9.983, 10.319], [9.18, 1.547, 6.006], [5.554, 0.188, 10.253], [6.654, 5.392, 6.26], [0.26, 5.188, 11.641], [0.334, 1.487, 13.388], [1.204, 1.643, 8.757], [8.521, 3.854, 11.959], [8.031, 9.549, 11.4], [4.14, 2.286, 14.061], [8.123, 7.724, 13.295], [7.882, 5.614, 7.266], [3.874, 9.891, 6.29], [2.011, 6.292, 8.755], [10.394, 7.907, 12.022], [6.31, 6.12, 9.945], [5.508, 2.968, 6.123], [1.233, 8.5, 15.126], [10.183, 0.298, 5.656], [0.75, 9.684, 6.219], [4.953, 0.424, 5.588], [7.363, 7.245, 9.457], [9.308, 1.839, 7.604], [10.06, 3.74, 11.361], [9.399, 0.665, 13.396], [0.311, 2.485, 12.095], [0.666, 5.363, 5.147], [6.073, 1.426, 6.27], [3.725, 6.947, 6.453], [9.153, 5.271, 6.421], [5.13, 4.514, 8.261], [2.755, 4.65, 9.397], [7.487, 3.876, 13.219], [10.303, 4.247, 5.962], [4.221, 5.457, 5.995], [10.02, 3.378, 9.761], [1.469, 0.077, 9.034], [3.866, 4.85, 13.716], [6.29, 4.627, 9.369], [3.804, 10.355, 7.854], [5.96, 3.766, 12.818], [2.442, 7.147, 5.517], [4.506, 8.368, 6.215], [0.769, 9.697, 7.852], [0.193, 8.203, 5.753], [6.455, 9.486, 10.875], [6.692, 0.142, 13.845], [7.91, 7.113, 7.916], [4.909, 0.551, 8.804], [0.514, 2.456, 14.682], [7.689, 4.542, 8.487], [4.003, 1.973, 9.18], [3.37, 6.848, 8.049], [3.811, 9.543, 13.97], [8.524, 7.176, 10.569], [4.349, 3.455, 12.996], [0.892, 6.604, 23.414], [0.884, 2.602, 21.846], [0.892, 5.127, 22.03], [4.39, 1.35, 23.427], [4.288, 0.994, 18.03], [2.695, 10.347, 18.277], [2.642, 5.453, 23.846], [0.891, 2.142, 19.806], [6.13, 3.3, 16.514], [7.815, 2.55, 14.169], [6.139, 4.013, 22.32], [6.142, 0.202, 23.853], [0.888, 1.347, 23.426], [7.888, 10.38, 22.032], [2.696, 1.126, 19.979], [3.405, 6.969, 15.372], [0.763, 8.749, 17.853], [2.535, 6.442, 19.773], [5.937, 4.823, 18.132], [4.501, 2.155, 19.752], [7.89, 6.603, 23.417], [4.387, 7.851, 21.839], [0.89, 10.382, 22.025], [9.779, 4.885, 18.434], [2.639, 2.644, 23.801], [7.885, 2.603, 21.841], [2.694, 0.292, 16.161], [7.729, 6.894, 15.05], [6.142, 7.893, 23.794], [7.889, 1.352, 23.425], [4.391, 10.378, 22.038], [2.64, 4.011, 22.325], [0.961, 0.86, 18.194], [4.279, 8.539, 17.684], [2.697, 3.72, 20.227], [0.985, 6.186, 17.57], [6.14, 9.265, 22.322], [9.639, 9.268, 22.311], [8.059, 2.951, 16.33], [2.614, 4.802, 18.498], [8.431, 1.973, 17.975], [4.391, 6.598, 23.422], [2.634, 7.896, 23.792], [9.632, 2.647, 23.803], [7.886, 7.853, 21.832], [0.842, 7.689, 19.694], [4.266, 3.58, 18.243], [9.641, 5.458, 23.844], [4.389, 5.127, 22.031], [9.479, 3.84, 20.155], [9.64, 7.898, 23.782], [4.438, 7.619, 19.6], [4.387, 2.599, 21.841], [2.639, 9.264, 22.317], [6.24, 6.49, 19.354], [2.666, 8.97, 19.925], [0.891, 3.686, 18.492], [6.01, 8.846, 20.216], [7.775, 7.878, 19.666], [9.641, 0.203, 23.842], [6.14, 5.452, 23.845], [9.717, 8.993, 20.175], [5.947, 8.177, 15.035], [7.834, 2.321, 19.845], [2.635, 0.201, 23.845], [9.589, 6.581, 19.459], [7.89, 5.13, 22.029], [0.892, 7.852, 21.828], [6.137, 2.644, 23.796], [9.638, 4.015, 22.326], [6.236, 1.205, 19.964], [7.784, 5.05, 14.311], [5.626, 8.811, 12.1], [5.504, 9.329, 13.761], [9.403, 7.22, 16.042], [9.859, 4.102, 16.376], [8.369, 0.866, 15.842], [2.675, 6.023, 14.077], [4.089, 2.29, 16.207], [5.552, 3.627, 10.347], [9.59, 1.203, 20.063], [7.981, 8.848, 18.055], [7.923, 4.552, 17.846], [6.188, 3.778, 19.991], [9.43, 10.423, 18.185], [1.117, 5.407, 14.656], [2.198, 6.827, 12.606], [2.426, 3.79, 16.434], [4.756, 7.286, 16.461], [2.281, 9.918, 14.723], [6.268, 6.304, 16.49], [4.209, 6.066, 17.865], [0.913, 3.906, 15.574], [1.462, 0.339, 13.483], [0.556, 7.588, 16.488]]}, "structure_after_r2SCAN": {"cell_angstrom": [10.5, 10.5, 29.0], "elements": "O Si O O O Si Si Si Si O O Si O O Si O O Si O O O Si O O O O O Si Si Si O O O O O Si O Si O Si O O O Si Si O O O Si Si O O Si O Si O O O O O O Si O O Si O O O O O O Si Hf O O Hf O Hf O Hf O O Hf O Hf O O O O O Hf Hf Hf O O Hf O O O Hf O Hf O Hf O O O O Hf Hf Hf Hf O Hf O O O Hf O O O O O Hf O Hf O O O O Hf O O O O Hf O O O O O Hf O O O Ge O O O Ge Dy O O O O O Dy O O O Ge Ge O O Ge O Ge", "tags": "00010110100001111010110111100011010001011100000110011110100001100101011122221121112222111111222122112222111122111222211221212211111221112122221111111111111111111111111", "positions_angstrom": [[9.705, 2.914, 5.229], [5.353, 4.503, 6.64], [2.316, 9.972, 5.754], [3.457, 3.385, 11.485], [0.91, 6.389, 7.57], [8.755, 8.247, 11.801], [7.855, 1.079, 14.064], [0.956, 6.766, 5.97], [0.858, 6.829, 11.508], [6.154, 0.969, 7.835], [7.594, 1.298, 5.667], [10.492, 2.656, 8.379], [0.578, 3.699, 7.284], [6.456, 8.609, 9.459], [3.868, 3.468, 9.89], [1.397, 7.052, 9.998], [2.151, 10.001, 10.252], [9.18, 1.547, 6.006], [5.541, 0.238, 10.25], [6.654, 5.392, 6.26], [0.139, 5.352, 11.509], [0.145, 1.657, 13.273], [1.204, 1.643, 8.757], [8.366, 4.088, 11.786], [7.992, 9.634, 11.285], [4.258, 2.302, 13.858], [8.061, 7.871, 13.206], [7.882, 5.614, 7.266], [3.874, 9.891, 6.29], [2.011, 6.292, 8.755], [10.363, 8.056, 11.932], [6.303, 6.105, 9.942], [5.508, 2.968, 6.123], [1.06, 8.69, 14.873], [10.183, 0.298, 5.656], [0.75, 9.684, 6.219], [4.953, 0.424, 5.588], [7.316, 7.26, 9.434], [9.308, 1.839, 7.604], [9.927, 3.92, 11.255], [9.216, 0.846, 13.224], [0.157, 2.703, 12.036], [0.666, 5.363, 5.147], [6.073, 1.426, 6.27], [3.725, 6.947, 6.453], [9.153, 5.271, 6.421], [5.13, 4.514, 8.261], [2.723, 4.688, 9.326], [7.34, 4.123, 13.06], [10.303, 4.247, 5.962], [4.221, 5.457, 5.995], [9.966, 3.451, 9.69], [1.518, 0.077, 9.006], [3.577, 4.766, 13.776], [6.303, 4.609, 9.372], [3.804, 10.355, 7.854], [5.799, 4.183, 12.693], [2.442, 7.147, 5.517], [4.506, 8.368, 6.215], [0.769, 9.697, 7.852], [0.193, 8.203, 5.753], [6.416, 9.503, 10.816], [6.529, 0.303, 13.586], [7.91, 7.113, 7.916], [4.909, 0.551, 8.804], [0.307, 2.569, 14.606], [7.689, 4.542, 8.487], [3.985, 1.994, 9.118], [3.37, 6.848, 8.049], [3.617, 9.685, 13.661], [8.478, 7.242, 10.54], [4.276, 3.564, 12.891], [0.659, 6.918, 23.149], [0.651, 2.916, 21.581], [0.659, 5.441, 21.765], [4.157, 1.664, 23.161], [4.049, 1.274, 17.791], [2.458, 10.624, 18.027], [2.409, 5.767, 23.581], [0.647, 2.413, 19.548], [5.908, 3.546, 16.293], [7.595, 2.736, 13.928], [5.907, 4.327, 22.055], [5.909, 0.516, 23.587], [0.656, 1.661, 23.161], [7.655, 10.694, 21.767], [2.449, 1.41, 19.731], [3.256, 7.167, 15.146], [0.588, 9.019, 17.596], [2.287, 6.732, 19.524], [5.719, 5.084, 17.91], [4.249, 2.44, 19.506], [7.658, 6.917, 23.152], [4.154, 8.165, 21.573], [0.657, 10.696, 21.759], [9.551, 5.173, 18.179], [2.406, 2.958, 23.535], [7.652, 2.917, 21.575], [2.534, 0.484, 15.903], [7.564, 7.088, 14.94], [5.91, 8.207, 23.529], [7.657, 1.666, 23.159], [4.158, 10.692, 21.772], [2.407, 4.326, 22.059], [0.733, 1.146, 17.917], [4.07, 8.812, 17.444], [2.483, 4.009, 19.974], [0.816, 6.408, 17.279], [5.907, 9.579, 22.057], [9.406, 9.582, 22.045], [7.827, 3.209, 16.081], [2.39, 5.084, 18.257], [8.186, 2.242, 17.725], [4.158, 6.912, 23.156], [2.401, 8.21, 23.526], [9.4, 2.962, 23.537], [7.653, 8.167, 21.566], [0.629, 7.996, 19.464], [4.045, 3.856, 17.997], [9.408, 5.772, 23.579], [4.157, 5.441, 21.766], [9.229, 4.138, 19.893], [9.408, 8.212, 23.516], [4.236, 7.91, 19.364], [4.154, 2.913, 21.576], [2.406, 9.578, 22.051], [6.028, 6.782, 19.106], [2.439, 9.27, 19.679], [0.658, 3.972, 18.267], [5.791, 9.14, 19.944], [7.566, 8.172, 19.396], [9.409, 0.518, 23.577], [5.908, 5.766, 23.58], [9.478, 9.295, 19.898], [5.772, 8.426, 14.907], [7.595, 2.605, 19.593], [2.403, 0.515, 23.58], [9.395, 6.882, 19.174], [7.657, 5.444, 21.764], [0.66, 8.166, 21.562], [5.904, 2.958, 23.53], [9.406, 4.329, 22.06], [5.99, 1.504, 19.713], [7.689, 5.22, 14.215], [5.586, 8.8, 12.013], [5.322, 9.508, 13.587], [9.23, 7.433, 15.894], [9.637, 4.328, 16.155], [8.15, 1.081, 15.633], [2.523, 6.108, 13.962], [3.896, 2.549, 15.985], [5.578, 3.552, 10.296], [9.348, 1.481, 19.793], [7.763, 9.1, 17.761], [7.701, 4.829, 17.578], [5.969, 4.079, 19.755], [9.194, 10.717, 17.902], [0.908, 5.567, 14.438], [2.168, 6.892, 12.458], [2.202, 3.989, 16.235], [4.569, 7.544, 16.26], [2.129, 10.089, 14.482], [6.052, 6.518, 16.282], [3.996, 6.342, 17.648], [0.689, 4.091, 15.392], [1.29, 0.533, 13.274], [0.394, 7.83, 16.263]]}, "notes_on_the_results": {"known_limit": "Where our DFT code holds a lanthanide's 4f shell in the core, it uses pslibrary's PAW files with an added f projector. That projector was set by agreement with VASP, so a repeat in VASP isn't wholly independent. "}, "run_times": ["melt and quench of 2 cells with the learned potential PET-MAD, 64 runs (167 atoms): 2,056 to 4,812 s each on 4 vCPUs (AMD EPYC, Intel Xeon).", "r²SCAN relaxation in our DFT code, 127 runs (167 atoms): 103 to 2,742 s each on 16 vCPUs (AMD EPYC, Intel Xeon).", "HSE06 single point in our DFT code, 4 runs (167 atoms): 572 to 2,752 s each on 16 vCPUs (AMD EPYC, Intel Xeon)."]}